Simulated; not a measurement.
{"formula": "C16H12ClN3S", "space_group": "P-1", "property": "band gap", "method": {"name": "HSE06, without phonons or spin–orbit coupling, but for the values that name the coupling", "program": "dft", "known_error": ""}, "notes": ["Coordinates of k are in the reciprocal axes of the conventional cell."], "values": {"band_gap_eV": 2.88, "gap_type": "direct", "valence_top_at": "zone-boundary point k = (0, 0.5, 0)", "conduction_bottom_at": "zone-boundary point k = (0, 0.5, 0)", "least_direct_gap_eV": 2.88, "band_gap_with_spin_orbit_eV": 2.88}, "structure": {"cell": {"a": 5.729, "b": 8.558, "c": 14.636, "alpha": 100.68, "beta": 91.04, "gamma": 101.85}, "sites": [["C", "2i", 0.041, 0.0325, 0.2056], ["C", "2i", 0.0708, 0.9548, 0.2841], ["C", "2i", 0.0774, 0.1728, 0.0779], ["C", "2i", 0.0967, 0.2085, 0.6052], ["C", "2i", 0.1285, 0.8108, 0.4389], ["C", "2i", 0.1596, 0.7401, 0.5234], ["C", "2i", 0.1263, 0.138, 0.6815], ["C", "2i", 0.2974, 0.9723, 0.3269], ["C", "2i", 0.2917, 0.4579, 0.8723], ["C", "2i", 0.3243, 0.9005, 0.4026], ["C", "2i", 0.291, 0.5948, 0.213], ["C", "2i", 0.3448, 0.2651, 0.9759], ["C", "2i", 0.3648, 0.5317, 0.7981], ["C", "2i", 0.3644, 0.6667, 0.138], ["C", "2i", 0.4226, 0.3539, 0.9032], ["C", "2i", 0.4303, 0.4992, 0.2451], ["H", "2i", 0.1453, 0.8276, 0.5869], ["H", "2i", 0.0219, 0.6314, 0.5238], ["H", "2i", 0.1338, 0.4812, 0.9073], ["H", "2i", 0.1305, 0.6143, 0.247], ["H", "2i", 0.251, 0.2818, 0.58], ["H", "2i", 0.266, 0.6131, 0.7741], ["H", "2i", 0.301, 0.1559, 0.7161], ["H", "2i", 0.2571, 0.7408, 0.1112], ["H", "2i", 0.3342, 0.709, 0.5281], ["H", "2i", 0.4529, 0.042, 0.3004], ["H", "2i", 0.4746, 0.202, 0.0011], ["H", "2i", 0.5014, 0.9137, 0.4342], ["N", "2i", 0.1354, 0.2567, 0.0081], ["N", "2i", 0.1383, 0.8494, 0.8905], ["N", "2i", 0.1587, 0.9285, 0.8185], ["S", "2i", 0.2749, 0.0892, 0.1376], ["Cl", "2i", 0.3438, 0.4144, 0.3414]], "relaxed_in": "r²SCAN+rVV10", "starting_structure": "a measured one from the Crystallography Open Database"}, "ground_state": {"method": "r²SCAN+rVV10", "program": "dft", "energy_above_hull_meV_per_atom": 285, "band_gap_eV": 2.23, "magnetic_order": "none"}, "notes_on_the_results": {"notes": ["Spin–orbit coupling doesn't change the gap in r²SCAN on this structure, and so is taken not to change HSE06's.", "The remaining notes are on the crystal's structure and ground state.", "Its volume ends 7% smaller than in the measured structure from which it began. The calculation leaves out thermal and zero-point expansion."]}, "run_times": {"this_property": ["HSE06 single point with band energies (66 atoms, 18 k-points, bands at 6 k-points): 58 s on 32 vCPUs (Intel Xeon).", "r²SCAN single point, 2 runs (66 atoms): 5 s (18 k-points) and 11 s (56 k-points) on 16 vCPUs (AMD EPYC).", "r²SCAN single point with band energies, 2 runs (66 atoms, 18 k-points): 18 s (bands at 24 k-points) and 29 s (bands at 66 k-points) on 16 vCPUs (Intel Xeon).", "r²SCAN+SOC single point with band energies (66 atoms, 18 k-points, with a search for the band edges over many further k-points): 21 s on 16 vCPUs (AMD EPYC).", "Together these used 53 vCPU-minutes.", "Of these, the runs added for a study of the band edges with spin–orbit coupling (methods run: r²SCAN, r²SCAN+SOC) used 22 vCPU-minutes.", "A calculation may also rest on runs that weren't added for it."]}}